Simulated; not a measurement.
{"film": "amorphous Ga–Zn oxide (Ga:Zn = 1:1)", "defect": "an oxygen vacancy", "method": "Plane-wave PAW DFT in VASP 6.6.1, with the potentials In_d, Ga_d_GW, Zn, O and H, at 450 eV, in a periodic amorphous cell of about 72 metal atoms, made self-consistent at the one k-point (¼, ¼, ¼). Each run begins with a rough one in PBEsol, which in a charged cell gives a BRMIX warning, as it starts from neutral atoms. Every run is a single point at a structure that r²SCAN relaxed in our DFT code, in a cell that a learned potential had quenched. A defect's structure is a minimum from a search about one site. It needn't be the lowest there, nor its charge the stable one. The cell has one defect for about 100 O, and a uniform background cancels any charge. Its O are matched to the perfect film's by the least movement, which also names any vacant site, and a distance from the defect is from the nearest of that site and its H. The O K edge is the absorption of X-rays by one O's 1s electron, in the dipole approximation, as the mean of three polarisations. The cell is made self-consistent, without spin, with a whole 1s electron or half of one taken from that O and from the cell, in the meta-GGA r²SCAN or LAK. With that density held, the empty levels are found at four special k-points. A line's energy is its level, plus the cost in total energy of the whole hole in the same functional, plus one constant for each method, which puts crystalline ZnO's highest peak at 537.6 eV, the median of seven published spectra, which span 1.1 eV. Lines are Gaussians, 1 eV wide at half height, and there are no vibrations or excitations of a second electron. Everything is for 528 to 548 eV. The edge is where the cross-section first reaches 0.25 Mb, the mean energy is weighted by it, and a peak is a maximum that stands out by 3% of the highest. An initial-state shift is the depth of r²SCAN's 1s level with no hole, less the mean in the perfect cell. For that, the levels of the half of the atoms that lie furthest from the defect are aligned with the perfect cell's. The O is the hydroxyl's, or at a vacancy the one within 4 Å whose level the vacancy changes most, up or down. It's compared with the O at the same site of the perfect film. A film's spectrum would be the mean over all its O. The initial-state shifts aren't corrected for the charged defect's periodic images or background. In, Ga and Zn count as bonded to O within 2.65, 2.35 and 2.5 Å, and to H within 2.45, 2.2 and 2.25, and H to O within 1.3.", "film's_making": "The film is modelled by 8 cubic, periodic and stoichiometric cells of 162 atoms, with no surface and no hydrogen of their own. A learned potential cooled each from a melt, at 10 K/ps from 1,900 to 700 K, at no pressure. r²SCAN relaxed the cells to zero pressure, though a cube keeps a shear stress of about 1 GPa, and aged them: it put a vacancy (neutral, and +2) or a proton at each O, or a hydride beside each metal atom, relaxed, undid that and relaxed again, and kept any form that was over 0.04 eV lower with no O–O or metal–metal bond. A wider search can still find lower ones. A sputtered or ALD film isn't made so, and its structure may differ.", "known_errors": "At three sites in r²SCAN with a whole hole, a 3×3×3 mesh in place of the four k-points changed the cross-section by 1% on average, and moved the edge and peaks by at most 0.1 eV, though a faint peak can come or go. No larger cell was tried, and no second code has repeated a spectrum.", "lab_check": "Six measured peaks of crystalline β-Ga₂O₃, In₂O₃ and Mg(OH)₂ were compared with our nearest ones. On the scale that we had fixed beforehand, from the highest peaks of ZnO and MgO, r²SCAN's with a whole hole were 1.0 eV off on average, or 30% of the peaks' spacing, which misses our bar of 15%. That matched different peaks of MgO, so after seeing the spectra we set the scale here on ZnO alone. On it the miss is 0.5 eV (15%) with a whole hole in either functional, which is no fresh test. Half a hole does as well on the oxides, but gives no separate first peak in the hydroxide. The heights weren't checked, and we found no measured spectrum of a film like these or of a defect.", "series": "O K edges: oxygen vacancies in amorphous Ga–Zn oxide (Ga:Zn = 1:1)", "cell": {"name": "cell 6, site 89", "atoms_with_no_defect": "Ga36 Zn36 O90", "side_Å": 12.66, "film's_density_g/cm³": 5.17}, "charge": "+2", "metals_about_the_vacant_site_in_the_perfect_film": "Ga2Zn", "atoms_within_4_Å_of_the_defect_or_described_below,_by_their_numbers_in_this_cell,_xyz_in_Å": "the vacant site: 0.00 0.00 0.00; Zn 45: 0.01 1.27 -2.16; Ga 6: 0.64 -2.82 0.03; O 128: 2.88 -0.26 0.18; O 103: 1.83 0.76 -2.16; Ga 13: -1.73 0.87 2.21; Zn 37: -2.47 -1.59 -0.19; O 136: -1.14 -2.79 0.06; O 157: -2.50 -0.66 1.58; O 114: 1.29 -2.18 1.68; Ga 15: 2.57 -0.83 -1.54; O 100: 1.54 -2.34 -1.46; O 116: -1.24 2.50 1.64; O 135: -0.45 -0.05 3.24; O 139: -2.71 -0.59 -1.82; O 92: -1.61 2.22 -1.99; O 79: -0.38 -0.08 -3.42; O 147: 1.90 2.53 1.54; Ga 22: 3.10 1.57 0.59; Ga 12: 0.14 -1.79 3.08; Ga 30: -1.68 -1.28 -3.21; Ga 32: -3.18 1.18 -1.89; Zn 67: 3.09 -1.46 1.89", "about_this_form": ["A wider search in r²SCAN has since found a lower form at this site and charge.", "The film doesn't go back once this defect is undone, so its changes include a lasting rearrangement."], "O": "atom 147", "is": "the most changed O within 4 Å", "neighbours_(and_how_many_O_each_metal_has)": "Ga at 1.81 Å (4 O), Ga at 1.84 Å (4 O), Zn at 2.11 Å (4 O)", "from_the_defect_Å": 3.52, "in_the_perfect_film": "Ga at 1.86 Å (4 O), Ga at 1.89 Å (4 O), Ga at 1.89 Å (4 O)", "moved_from_there_Å": 0.76, "initial-state_shift_in_r²SCAN_eV": -0.49, "of_which_the_change_from_the_perfect_film_eV": -0.98, "absorption_in_the_perfect_film": {"cross-section_in_Mb_at_every_0.5_eV_from_528_eV": {"r²SCAN, whole hole": "0.00 0.00 0.00 0.00 0.00 0.00 0.00 0.00 0.01 0.05 0.18 0.44 0.76 1.02 1.13 1.19 1.08 0.91 0.91 0.99 1.04 0.98 0.84 0.76 0.67 0.57 0.52 0.52 0.53 0.52 0.45 0.39 0.35 0.33 0.34 0.32 0.29 0.26 0.24 0.24 0.24", "r²SCAN, half a hole": "0.00 0.00 0.00 0.00 0.00 0.00 0.00 0.01 0.03 0.09 0.19 0.34 0.53 0.69 0.87 1.02 1.00 0.95 0.98 1.15 1.33 1.24 1.11 1.09 0.97 0.81 0.74 0.72 0.74 0.68 0.60 0.52 0.47 0.46 0.44 0.40 0.36 0.32 0.30 0.28 0.27", "LAK, whole hole": "0.00 0.00 0.00 0.00 0.00 0.00 0.00 0.00 0.01 0.06 0.21 0.48 0.79 1.01 1.09 1.15 1.04 0.87 0.89 0.96 1.00 0.93 0.79 0.71 0.64 0.56 0.52 0.51 0.51 0.51 0.44 0.39 0.35 0.34 0.33 0.31 0.28 0.25 0.23 0.23 0.23"}, "peaks_in_eV_(and_Mb)": {"r²SCAN, whole hole": "535.5 (1.19), 538.0 (1.04)", "r²SCAN, half a hole": "535.6 (1.03), 538.1 (1.33)", "LAK, whole hole": "535.5 (1.15), 538.0 (1.00)"}, "edge_eV": {"r²SCAN, whole hole": 533.17, "r²SCAN, half a hole": 533.22, "LAK, whole hole": 533.08}, "mean_energy_eV": {"r²SCAN, whole hole": 538.83, "r²SCAN, half a hole": 539.41, "LAK, whole hole": 538.79}}, "absorption_with_the_defect": {"cross-section_in_Mb_at_every_0.5_eV_from_528_eV": {"r²SCAN, whole hole": "0.00 0.00 0.00 0.00 0.00 0.00 0.02 0.07 0.17 0.35 0.56 0.79 1.03 1.11 1.07 0.97 0.85 0.79 0.76 0.74 0.78 0.72 0.63 0.57 0.48 0.45 0.48 0.50 0.48 0.46 0.41 0.37 0.37 0.38 0.35 0.32 0.31 0.32 0.32 0.32 0.34", "r²SCAN, half a hole": "0.00 0.00 0.00 0.00 0.00 0.01 0.04 0.09 0.17 0.27 0.39 0.58 0.84 0.99 1.03 1.02 1.04 1.04 0.95 0.95 0.97 0.91 0.85 0.73 0.64 0.63 0.65 0.62 0.61 0.57 0.50 0.48 0.49 0.46 0.42 0.40 0.38 0.36 0.34 0.34 0.40", "LAK, whole hole": "0.00 0.00 0.00 0.00 0.00 0.01 0.03 0.09 0.22 0.39 0.57 0.81 1.04 1.13 1.07 0.92 0.78 0.74 0.71 0.70 0.75 0.69 0.60 0.52 0.44 0.43 0.47 0.49 0.48 0.45 0.39 0.35 0.36 0.36 0.33 0.30 0.31 0.31 0.31 0.31 0.34"}, "peaks_in_eV_(and_Mb)": {"r²SCAN, whole hole": "534.5 (1.11), 538.0 (0.78), 541.5 (0.50)", "r²SCAN, half a hole": "536.3 (1.05), 537.8 (0.98)", "LAK, whole hole": "534.5 (1.13), 538.0 (0.75), 541.5 (0.49)"}, "edge_eV": {"r²SCAN, whole hole": 532.24, "r²SCAN, half a hole": 532.41, "LAK, whole hole": 532.08}, "mean_energy_eV": {"r²SCAN, whole hole": 538.54, "r²SCAN, half a hole": 538.97, "LAK, whole hole": 538.46}}, "change_from_the_perfect_film_eV": {"edge": {"r²SCAN, whole hole": -0.93, "r²SCAN, half a hole": -0.81, "LAK, whole hole": -1.0}, "mean energy": {"r²SCAN, whole hole": -0.29, "r²SCAN, half a hole": -0.44, "LAK, whole hole": -0.33}}, "run_times": ["r²SCAN ground state, with core levels and field gradients, in VASP, 2 runs (161 to 162 atoms): 340 to 529 s each on 16 vCPUs (AMD EPYC, Intel Xeon).", "r²SCAN single point with a core hole, and its absorption at that density, in VASP, 2 runs (161 to 162 atoms): 1,214 to 3,417 s each on 16 vCPUs (AMD EPYC, Intel Xeon).", "r²SCAN single point with half a core hole, and its absorption at that density, in VASP, 2 runs (161 to 162 atoms): 1,565 to 2,032 s each on 16 vCPUs (AMD EPYC, Intel Xeon).", "LAK single point with a core hole, and its absorption at that density, in VASP, 2 runs (161 to 162 atoms): 1,718 to 1,901 s each on 16 vCPUs (Intel Xeon).", "LAK ground state, with core levels and field gradients, in VASP, 2 runs (161 to 162 atoms): 487 to 719 s each on 16 vCPUs (Intel Xeon)."]}